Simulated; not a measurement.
{"formula": "K4Nb2Si8O23", "space_group": "P-1", "property": "band gap under pressure", "method": {"name": "r²SCAN, from cells of slightly less and more volume with the shape and atoms relaxed, at 0 K", "program": "dft", "known_error": "In our tests of r²SCAN on nine mostly stiff crystals without moments, the gap's dE/d ln V was on average 1.0 eV from the measured one and its dE/dP 7 meV per GPa, though a soft crystal's error per GPa can be many times that."}, "notes": ["The remaining notes are on the crystal's structure and ground state.", "In a wide-gap oxide of Ti, V, Nb, Ta, Mo or W, the gap in r²SCAN is typically 0 to 15% below the measured edge of absorption, by our tests."], "values": {"gap_slope_with_pressure_meV_per_GPa": 47.4, "gap_slope_with_log_volume_eV": -2.38, "least_direct_gap_slope_with_log_volume_eV": -2.45, "hydrostatic_bulk_modulus_GPa": 50.2}, "structure": {"cell": {"a": 6.751, "b": 7.84, "c": 10.969, "alpha": 76.22, "beta": 89.83, "gamma": 72.34}, "sites": [["K", "2i", 0.2768, 0.2503, 0.4737], ["K", "2i", 0.3285, 0.1802, 0.1433], ["Nb", "2i", 0.2145, 0.7838, 0.6989], ["Si", "2i", 0.0188, 0.4077, 0.7822], ["Si", "2i", 0.1782, 0.8045, 0.0134], ["Si", "2i", 0.1746, 0.7968, 0.3801], ["Si", "2i", 0.4773, 0.3234, 0.7705], ["O", "1a", 0, 0, 0], ["O", "2i", 0.0042, 0.3792, 0.2521], ["O", "2i", 0.0497, 0.0079, 0.3114], ["O", "2i", 0.0964, 0.648, 0.3263], ["O", "2i", 0.0808, 0.6442, 0.0831], ["O", "2i", 0.1515, 0.7511, 0.5284], ["O", "2i", 0.2588, 0.7777, 0.8813], ["O", "2i", 0.2611, 0.2752, 0.795], ["O", "2i", 0.372, 0.8019, 0.1032], ["O", "2i", 0.3861, 0.9114, 0.643], ["O", "2i", 0.4205, 0.7583, 0.3475], ["O", "2i", 0.4451, 0.5392, 0.7419]], "relaxed_in": "r²SCAN", "starting_structure": "a calculated one from the Materials Project"}, "ground_state": {"method": "r²SCAN", "program": "dft", "energy_above_hull_meV_per_atom": 0, "band_gap_eV": 4.52, "magnetic_order": "none"}, "notes_on_the_results": {"notes": ["With 2% less and more volume (steps of 0.02 in ln V), and the shape and atoms relaxed, the pressure changes by +1.07 and −0.94 GPa, which is a bulk modulus of 50.2 GPa. Each 1% of volume changes a by 0.36%, b by 0.48% and c by 0.23%, and the angles too.", "The r²SCAN gap changes by +46 meV when squeezed and by −49 meV when stretched, so dE/d ln V is −2.38 eV and dE/dP is 47.4 meV per GPa.", "The least direct gap changes by +49 meV when squeezed and by −49 meV when stretched, so its dE/d ln V is −2.45 eV and its dE/dP is 48.9 meV per GPa."]}, "run_times": {"this_property": ["r²SCAN relaxation in a fixed cell, 9 runs (37 atoms, 90 k-points): from 44 s (3 steps) to 81 s (7 steps) on 16 vCPUs (AMD EPYC), summing to 10 min.", "r²SCAN single point with band energies, 3 runs (37 atoms): from 17 s to 25 s (both of those: 24 k-points, bands at 42 k-points) on 16 vCPUs (AMD EPYC), summing to 59 s.", "Together these used 2.9 vCPU-hours."]}}